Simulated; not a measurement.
{"reaction": "[GaCl2(SMe)]2 → 2 GaCl2(SMe)", "what": "Splitting the dimer of dichloro(methanethiolato)gallium, in the gas", "ligands": {"SMe": "methanethiolato"}, "about": "Each species is calculated as one uncharged molecule in vacuum, in its lowest form found, whatever its form in a real solid, liquid or vapour. Molecules are chosen to fill series, and some have never been made.", "series": ["Splitting the dimer of MCl2(SMe), in the gas", "Splitting the dimer of Ga(SMe)Z2, in the gas", "Splitting the dimer of GaCl2Z, in the gas"], "method": {"program": "The DFT code, in Gaussian basis sets, with all electrons and scalar relativity (X2C).", "structures": "Shapes, conformers and spins were searched with the learned potential OrbMol-v2. The lowest few of each spin were then relaxed in PBE0-D3(BJ), which also gave the harmonic vibrations. That used x2c-TZVPPall on C and H, and the energies' basis on other atoms.", "energies": "Single points on those structures, each with a search for lower electronic states, in x2c-TZVPPall (quadruple zeta from K on) with added diffuse functions, and with no counterpoise correction. Open shells are unrestricted, and so is a singlet where that lowers it. Each species has the spin that is lowest in ωB97M-V, which is the main method. ωB97M(2) is a double hybrid.", "CCSD(T)": "On restricted Hartree–Fock orbitals, in x2c-TZVPPall, plus MP2's change on going to x2c-QZVPPall with added diffuse functions. Hf to Hg instead have cc-pwCVTZ-PP and cc-pwCVQZ-PP, with core potentials. The valence is correlated, with any shells just under it, and the rest is frozen. It isn't extrapolated to a complete basis.", "thermal_terms": "An ideal gas at 1 bar, of rigid rotors with PBE0-D3(BJ)'s unscaled harmonic vibrations. The entropy of modes under about 100 cm⁻¹ is damped by Grimme's formula. Only one conformer counts, so entropies and free energies of floppy molecules are rough. All the methods share these terms, and the spin–orbit shift.", "charges_and_bond_orders": "Intrinsic charges and spin populations come from the DFT code's own form of intrinsic atomic orbitals, and bond orders are Wiberg–Mayer indices in similar orbitals.", "spin_orbit_coupling": "Only degenerate radicals' first-order lowering is counted, from their PBE0 orbitals, or for a free atom from the DFT code's built-in PBE atom."}, "check_against_measurements": "This reaction counts as unchecked, as the check had too few cases like it. On 20 measured enthalpies of splitting dimers (halides of Li, Na, K, Al, Ga, In, Sn and Fe, and Al2Me6), ωB97M-V is off by a mean of 5 kJ/mol (3.1%), and passes the marks that were set beforehand.", "check_of_the_search": "Of 139 random reactions that were searched again, with 2.5 times the effort and other random starts, 0 of 263 species and 2 of 32 saddles came out over 4 kJ/mol lower. The largest fall in a barrier was 41 kJ/mol (13%). The reaction enthalpies moved by a mean of 0.1 kJ/mol (0.04%). That leaves out 1 whose repeat hadn't ended.", "products_less_reactants": {"enthalpy_at_298_K_kJ_per_mol": {"ωB97M-V": 154.8, "PBE0-D3(BJ)": 164.9, "r²SCAN-D4": 159.0, "ωB97M(2)": 159.4, "CCSD(T)": 158.4}, "agreement": "The 5 values agree on its sign. They span 10 kJ/mol, or 7% of ωB97M-V's.", "its_parts_kJ_per_mol": {"ωB97M-V electronic energy": 160.4, "spin–orbit shift": 0.0, "PBE0-D3(BJ) zero-point energy": -5.4, "heating to 298 K": -0.3}, "PBE0-D3(BJ)_entropy_at_298_K_J_per_mol_K": 207, "ωB97M-V_Gibbs_energy_at_1_bar_kJ_per_mol": {"298 K": 93, "500 K": 51, "700 K": 10}, "D3(BJ)_dispersion's_part_of_PBE0's_value_kJ_per_mol": 31.2}, "ceilings_on_the_rate": {"method": "A rough ceiling, as no path was searched: the equilibrium constant, times the rate at which the two products would rejoin if every collision of hard spheres 5 Å across did so, and at most kT/h. A barrier to rejoining, a change of spin or the need to line up makes the real rate lower, perhaps by powers of ten. It's the forward rate alone, in the high-pressure limit, so a small molecule at a reactor's pressure can be far slower, and a surface far faster. The rates aren't checked against measurements, and an error of 10 kJ/mol changes one 8-fold at 300 °C. The methods share their entropies, whose error can be tenfold too, and isn't in the spread.", "200 °C": {"log10_of_the_rate_per_s": {"ωB97M-V": 3.1, "PBE0-D3(BJ)": 1.9, "r²SCAN-D4": 2.6, "ωB97M(2)": 2.5, "CCSD(T)": 2.7}, "spread_across_methods_in_powers_of_ten": 1.1, "in_ωB97M-V": {"set_by": "the products' parting", "ΔH_kJ_per_mol": 152, "log10_of_the_prefactor_of_exp(−ΔH/RT)_per_s": 19.8}}, "300 °C": {"log10_of_the_rate_per_s": {"ωB97M-V": 6.0, "PBE0-D3(BJ)": 5.0, "r²SCAN-D4": 5.6, "ωB97M(2)": 5.5, "CCSD(T)": 5.6}, "spread_across_methods_in_powers_of_ten": 0.9, "in_ωB97M-V": {"set_by": "the products' parting", "ΔH_kJ_per_mol": 150, "log10_of_the_prefactor_of_exp(−ΔH/RT)_per_s": 19.7}}, "400 °C": {"log10_of_the_rate_per_s": {"ωB97M-V": 8.0, "PBE0-D3(BJ)": 7.2, "r²SCAN-D4": 7.7, "ωB97M(2)": 7.6, "CCSD(T)": 7.7}, "spread_across_methods_in_powers_of_ten": 0.8, "in_ωB97M-V": {"set_by": "the products' parting", "ΔH_kJ_per_mol": 149, "log10_of_the_prefactor_of_exp(−ΔH/RT)_per_s": 19.5}}}, "species": [{"species": "[GaCl2(SMe)]2", "name": "dichloro(methanethiolato)gallium dimer", "formula": "C2H6Cl4Ga2S2", "spin": "singlet", "starts_relaxed": {"by the learned potential": 64, "by DFT, until clearly higher": 5}, "in_PBE0-D3(BJ)": {"bonds_to_the_centre": [{"ligand": "Cl", "count": 4, "distances_Å": {"Ga–Cl": 2.139}, "bond_order": 0.92, "relaxed_force_constant_N_per_m": 232, "ligand's_intrinsic_charge_e": -0.32}, {"ligand": "SMe", "count": 2, "binds": "bridging", "distances_Å": {"Ga–S": [2.348, 2.348]}, "sum_of_those_bonds'_orders": 1.3, "ligand's_intrinsic_charge_e": 0.04}], "angles_degrees": {"Cl–Ga–Cl": [119], "Cl–Ga–S": [109, 110], "S–Ga–S": [96]}, "distance_between_the_centres_Å": 3.147, "bond_order_between_the_centres": 0.05, "centre's_charge_e": {"intrinsic": 0.61, "Bader": 1.51}, "dipole_moment_D": 0.15, "highest_filled_level_eV": -8.4, "orbital_gap_eV": 6.93, "zero_point_energy_kJ_per_mol": 225.1, "entropy_at_298_K_J_per_mol_K": 562, "strongest_harmonic_infrared_bands_[cm⁻¹,km/mol]": [[300, 47], [333, 62], [381, 126], [436, 138], [1457, 59]], "atoms_Å": "Ga 0.000 0.000 0.000; Cl -0.306 -0.880 1.926; Cl -0.341 2.096 -0.263; C -1.659 0.113 -2.814; S -1.194 -1.189 -1.635; H -1.964 -0.379 -3.734; H -0.833 0.789 -3.009; H -2.494 0.659 -2.380; Ga 0.937 -1.826 -2.386; Cl 1.251 -3.913 -2.039; Cl 1.263 -1.028 -4.344; C 2.672 -1.855 0.393; S 2.133 -0.586 -0.790; H 2.984 -1.341 1.299; H 1.873 -2.556 0.617; H 3.514 -2.378 -0.055"}}, {"species": "GaCl2(SMe)", "name": "dichloro(methanethiolato)gallium", "formula": "CH3Cl2GaS", "spin": "singlet", "starts_relaxed": {"by the learned potential": 24, "by DFT, until clearly higher": 3}, "in_PBE0-D3(BJ)": {"bonds_to_the_centre": [{"ligand": "Cl", "count": 2, "distances_Å": {"Ga–Cl": 2.115}, "bond_order": 0.99, "relaxed_force_constant_N_per_m": 257, "ligand's_intrinsic_charge_e": -0.29}, {"ligand": "SMe", "count": 1, "distances_Å": {"Ga–S": 2.157}, "bond_order": 1.12, "relaxed_force_constant_N_per_m": 241, "ligand's_intrinsic_charge_e": -0.11}], "angles_degrees": {"Cl–Ga–Cl": [118], "Cl–Ga–S": [121, 122]}, "centre's_charge_e": {"intrinsic": 0.71, "Bader": 1.48}, "dipole_moment_D": 2.5, "highest_filled_level_eV": -7.72, "orbital_gap_eV": 6.14, "zero_point_energy_kJ_per_mol": 109.8, "entropy_at_298_K_J_per_mol_K": 385, "strongest_harmonic_infrared_bands_[cm⁻¹,km/mol]": [[142, 10], [445, 83], [460, 83], [1468, 23], [3078, 10]], "atoms_Å": "Ga 0.000 0.000 0.000; Cl -1.602 -1.310 -0.437; Cl -0.425 2.080 0.099; C 2.890 0.821 0.652; S 2.000 -0.736 0.335; H 2.499 1.326 1.531; H 2.844 1.483 -0.209; H 3.925 0.536 0.831"}}], "notes_on_the_results": {"remarks": ["The dimer is bridged by 2 SMe."]}, "run_times": ["search over shapes, conformers and spins, with the learned potential OrbMol-v2, 2 runs (8 to 16 atoms): 31 to 257 s each on 4 vCPUs (AMD EPYC).", "PBE0-D3(BJ) relaxations and vibrations, in the DFT code (16 atoms): 2,351 s on 8 vCPUs (AMD EPYC).", "single points in four functionals, with PBE0's charges and bond orders, in the DFT code (16 atoms): 185 s on 8 vCPUs (AMD EPYC).", "PBE0-D3(BJ) relaxations and vibrations, in the DFT code (8 atoms): 333 s on 4 vCPUs (AMD EPYC).", "single points in four functionals, with PBE0's charges and bond orders, in the DFT code (8 atoms): 101 s on 4 vCPUs (AMD EPYC).", "CCSD(T) in a triple-zeta basis, and MP2 in a quadruple-zeta one, in the DFT code (16 atoms): 28 s on one H200.", "CCSD(T) in a triple-zeta basis, and MP2 in a quadruple-zeta one, in the DFT code (8 atoms): 39 s on 16 vCPUs (AMD EPYC)."]}